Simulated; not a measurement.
{"formula": "Ba3Ag2PuO9", "space_group": "P-3m1", "property": "magnetic ground state among collinear orders", "method": {"name": "r²SCAN", "program": "dft", "known_error": "On compounds of Ce, Yb and the actinides in our tests, it told rightly whether a magnet has a net moment or is an antiferromagnet in 29 of 41, and gave moments to 30 of 43 that have no magnetic order."}, "notes": ["The moments are spins alone, and a site's is that within a sphere whose radius is about 0.4 of its atom's shortest bond.", "A label such as O2 counts that element's sites, in the structure's order.", "The values with spin–orbit coupling rest on a further run, with no atom moved and the spins started along c. All the others leave it out. A small change in an actinide's spin doesn't show that the coupling matters little.", "A partly filled 5f shell has several states in r²SCAN, and a calculation can end in one that is up to 0.1 eV per atom above the lowest, with another gap and another ranking of the magnetic orders.", "The moments on plutonium are the spins alone, without the orbital moment, which opposes the spin and is usually as large or larger. The real moments on plutonium, and their order, may be quite different, or they may vanish.", "r²SCAN puts the filled 5f levels of plutonium too high and the empty ones too low, which can close a gap.", "Without a U, r²SCAN can turn an insulating oxide or halide with moments into a metal.", "r²SCAN can give a metal moments that are too large, or that the real one lacks, and can choose the wrong order."], "caution": "Some of these results are doubtful; see the notes after them.", "values": {"magnetic_order": "antiferromagnetic", "kind_of_order_is_decided_in_this_method": true, "net_moment_μB_per_formula_unit": 0.0, "site_moments_μB": {"Ag": [0.04, -0.04], "Pu": [1.25, -1.25], "O2": [0.05, -0.05]}, "with_spin_orbit": {"sizes_of_spin_moments_μB": {"Pu": 1.15}}, "without_it_on_the_same_k_points": {"sizes_of_spin_moments_μB": {"Pu": 1.25}}, "list_of_orders": [{"order": "the ground state's order (spins opposed in 2/3 of the Pu–Pu pairs at 5.95 Å and none at 7.41 Å)", "energy_meV_per_magnetic_atom": -8.8}, {"order": "spins opposed in 2/3 of the Pu–Pu pairs at 5.95 Å and all at 7.41 Å", "energy_meV_per_magnetic_atom": -6.5}, {"order": "spins opposed in none of the Pu–Pu pairs at 5.95 Å and all at 7.41 Å", "energy_meV_per_magnetic_atom": -2.3}, {"order": "parallel spins", "energy_meV_per_magnetic_atom": 0}]}, "structure": {"cell": {"a": 5.952, "c": 7.408}, "sites": [["Ag", "2d", "1/3", "2/3", 0.1642], ["Ba", "1a", 0, 0, 0], ["Ba", "2d", "1/3", "2/3", 0.7011], ["Pu", "1b", 0, 0, 0.5], ["O", "3e", 0.5, 0, 0], ["O", "6i", 0.158, 0.842, 0.3434]], "relaxed_in": "r²SCAN", "starting_structure": "a calculated one from the Alexandria database"}, "ground_state": {"method": "r²SCAN", "program": "dft", "energy_above_hull_meV_per_atom": 27}, "notes_on_the_results": {"notes": ["By their coarse meshes of k-points, the list's energies can be several meV off.", "Spins are opposed in 2/3 of the Pu–Pu pairs at 5.95 Å and in none at 7.41 Å. The spins form alternating (100) layers, 5.2 Å apart.", "This is the lowest state found from ten collinear starts. The list's distances and energies, per Pu, are from rougher runs with fewer k-points, on the structure relaxed from parallel spins. With the full k-points, and relaxed only where that promised a gain, this state lies 6.0 meV per Pu below parallel spins. Relaxing this order promised next to no gain, so its structure is the one to which the parallel start relaxed. The list leaves out the state without moments, which lies at +624."]}}